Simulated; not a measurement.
{"material": "Zr₅Si₃ on Ga₂AsSb(001)", "family": "semiconductors under one contact", "design": {"semiconductor": "Ga2AsSb", "face": "(001)", "contact": "Zr5Si3"}, "name": "Zr₅Si₃ on Ga₂AsSb(001)", "semiconductor": "Ga2AsSb", "semiconductor_face": "(001)", "contact": "Zr5Si3", "contact_structure": "Mn₅Si₃ type", "contact_space_group": "P6_3/mcm", "spin": "none, so any magnetic order is left out", "terminating_element": null, "segregated_element": null, "method": "Periodic cells of alternating semiconductor and contact, each with two interfaces and its own orientation of the contact, which takes the strain. The learned potential PET-MAD chose each cell's endings and arrangement. Our DFT code then relaxed all but the semiconductor's middle in r²SCAN (PAW, 480 eV). A barrier joins r²SCAN's Fermi level to the bulk's HSE06 band edges through the electrostatic potential in that middle, with spin–orbit coupling in the valence edge. It and the interface energy are means of the cell's two interfaces. The interface energy is against the bulk semiconductor and the strained contact, whose strain energy is the learned potential's, at the chemical potentials given, which are in the middle of any range that is left free, and against the pure element for any added atoms. That with no reservoir has each cell at the potentials that favour it least, of those that the two crystals allow with the difference between the two mixed elements held as given. A relaxation has settled once its forces are under 0.12 eV/Å and the next step promises under 0.03 eV, or once they are under 0.35 eV/Å and two steps have gained under 0.03 eV.", "check_against_measurements": {"summary": "The calculated electron barriers were compared with 84 published values, for cleanly laid metals and a few silicides on 16 semiconductors, and their difference between two semiconductors under one contact was 0.42 eV off (root mean square), or 0.38 eV without two partly finished cases. Diamond, SiC, GaN and ZnO were then set aside, as their barriers had been 0.6 to 1.2 eV off in separate checks of changing the contact, and on the other eleven it was 0.30 eV off, against 0.58 eV for predicting none, with barriers that were 0.16 eV too low on average, and nearly 0.4 eV on ZnS, ZnTe and CdTe. The difference between two contacts on one III–V crystal was worse than predicting none, and so was that between two nitrides or other such compounds on Si or Ge. On Ge, counting a later comparison, six of the seven contacts that were calculated under 0.35 eV measure 0.49 to 0.60. The ordered alloys, InAs, GaSb, AlSb, AlP, BP, BAs, BeTe, CdSe, the polar faces of CdS, compound contacts on any of these but Si and Ge, hole barriers, interface energies and the effect of changing the face are unchecked.", "properties": {"electron barrier": {"bar": "missed, with an error in a change of 0.42 eV, against a bar of 0.40 and 1.50 for predicting no change, once two partly finished cases are counted", "least_change_taken_as_resolved": "0.45 eV"}}, "failed": {"a barrier's change between two contacts on one III–V crystal": "an error in a change of 0.22 eV, against a bar of 0.40 and 0.17 for predicting no change", "a barrier's change between two nitrides or other such compounds on Si or Ge": "an error in a change of 0.36 eV, against a bar of 0.40 and 0.26 for predicting no change"}}, "notes": ["arsenic's chemical potential is against its layers as r²SCAN relaxed them, which lie much further apart than in grey arsenic", "every interface is clean and at 0 K; the search lets the outer 3 to 4 Å of each crystal mix, which for a reactive metal can take up most or all of the contact, as that may be only 11 Å thick", "the search is short and can miss the lowest arrangement, and the barriers have no image lowering or band bending", "the k-mesh is shifted to leave out the zone's centre, so states at a band's very edge aren't sampled; a negative barrier means that the Fermi level lies in the band, and its size is rough", "VASP supplied the band edges' small steps from the k-mesh to the true extrema, and the spin–orbit shift", "the two mixed elements' chemical potentials differ as the energies of formation of GaAs and GaSb do, or as nearly as the contact allows", "Ga₂AsSb is an ordered crystal, which stands for the alloy with equal parts", "a parent compound's calculated gap is 0.2 to 0.4 eV too narrow, so this crystal's is probably narrower than the real alloy's"], "caution": "Some of these results are doubtful; see the notes after them.", "electron_barrier_eV": 0.1, "hole_barrier_eV": 0.31, "hse06_band_gap_eV": 0.41, "interface_energy_J_per_m2": 0.11, "interface_energy_with_no_reservoir_J_per_m2": 0.77, "values_are": "means over the cells", "cells_without_a_result": 0, "barrier_standard_error_eV": 0.1, "barrier_standard_error_is": "from the 0.14 eV by which such a contact's cells usually scatter", "chemical_potentials_against_the_elements_eV": {"Ga": -0.2, "As": -0.63, "Sb": -0.2, "Zr": -0.7, "Si": -1.17}, "cells": [{"contact_face": "(11-21)", "contact_strains_percent": [-3.7, -4.7], "area_angstrom2": 87.2, "formula": "As25Ga40Sb20Si24Zr50", "electron_barrier_eV": 0.1, "hole_barrier_eV": 0.31, "interface_energy_J_per_m2": 0.05, "rough_electron_barriers_at_the_semiconductors_upper_and_lower_faces_from_the_field_in_its_middle_eV": [0.21, -0.01], "k_mesh": [4, 4, 1], "largest_force_eV_per_angstrom": 0.086, "relaxation_settled": true, "thickest_mixed_layer_angstrom": 2.6, "contact_atoms": 74, "contact_atoms_over_3.6_angstrom_from_the_semiconductors": 45, "structure_from_the_learned_potential": {"lattice_angstrom": [[4.176, 8.351, 0.0], [-8.351, 4.176, 0.0], [2.67, -2.002, 40.415]], "species": ["Zr", "Si", "Si", "Si", "Zr", "Zr", "Si", "Si", "Si", "Zr", "Zr", "Zr", "Zr", "Zr", "As", "Zr", "Zr", "Zr", "As", "As", "As", "As", "Ga", "Zr", "Ga", "Ga", "Ga", "Ga", "Sb", "Sb", "Sb", "Sb", "Sb", "Ga", "Ga", "Ga", "Ga", "Ga", "As", "As", "As", "As", "As", "Ga", "Ga", "Ga", "Ga", "Ga", "Sb", "Sb", "Sb", "Sb", "Sb", "Ga", "Ga", "Ga", "Ga", "Ga", "As", "As", "As", "As", "As", "Ga", "Ga", "Ga", "Ga", "Ga", "Sb", "Sb", "Sb", "Sb", "Sb", "Ga", "Ga", "Ga", "Ga", "Ga", "As", "As", "As", "As", "As", "Ga", "Ga", "Ga", "Ga", "Ga", "Sb", "Sb", "Sb", "Sb", "Sb", "Ga", "Ga", "Ga", "Zr", "Ga", "Ga", "As", "As", "As", "As", "Zr", "As", "Zr", "Zr", "Zr", "Zr", "Zr", "Zr", "Zr", "Si", "Si", "Si", "Si", "Zr", "Zr", "Si", "Si", "Zr", "Zr", "Zr", "Zr", "Zr", "Zr", "Zr", "Zr", "Si", "Si", "Si", "Zr", "Zr", "Si", "Si", "Si", "Zr", "Zr", "Zr", "Zr", "Zr", "Zr", "Zr", "Zr", "Si", "Si", "Si", "Zr", "Zr", "Si", "Si", "Si", "Zr", "Zr", "Zr", "Zr", "Zr", "Zr", "Zr"], "cartesian_positions_angstrom": [[-0.06, 4.009, -17.427], [-2.608, 3.222, -16.873], [2.45, 4.918, -16.836], [-7.503, 5.432, -16.569], [-4.911, 4.538, -16.602], [3.488, 7.351, -16.528], [-2.274, 10.656, -16.394], [-3.918, 7.186, -16.35], [1.116, 8.879, -16.332], [-1.398, 8.013, -16.413], [-2.275, 5.421, -14.89], [-1.195, 1.764, -14.83], [-6.12, 6.964, -14.806], [0.927, 6.593, -14.786], [-0.024, 4.137, -14.726], [-3.71, 9.245, -14.52], [-0.294, 10.372, -14.492], [-6.962, 3.982, -14.186], [-4.508, 4.745, -13.849], [3.116, 7.556, -13.676], [-1.382, 7.826, -13.637], [-5.404, 8.182, -12.528], [-2.298, 2.692, -12.356], [0.246, 4.008, -12.132], [-2.112, 5.8, -11.985], [-2.245, 10.913, -11.898], [-6.399, 5.497, -11.845], [2.153, 6.245, -11.758], [-4.198, 2.191, -10.466], [-4.207, 6.23, -10.383], [-0.255, 1.995, -10.227], [-0.06, 6.269, -10.221], [-4.137, 10.466, -10.133], [0.006, 8.504, -8.731], [-4.152, 4.189, -8.716], [-4.172, 8.284, -8.694], [0.016, 4.121, -8.63], [-4.187, 12.499, -8.541], [-6.227, 4.199, -7.282], [2.11, 4.154, -7.289], [2.046, 8.369, -7.266], [-2.091, 4.18, -7.296], [-2.077, 8.352, -7.323], [-2.087, 10.445, -5.916], [-6.259, 6.268, -5.893], [2.079, 6.253, -5.908], [-2.092, 2.112, -5.896], [-2.079, 6.267, -5.915], [-4.176, 2.088, -4.326], [-4.176, 6.264, -4.326], [-4.176, 10.439, -4.326], [0.0, 2.088, -4.326], [0.0, 6.264, -4.326], [-4.176, 4.176, -2.748], [-4.176, 8.351, -2.748], [0.0, 0.0, -2.748], [0.0, 4.176, -2.748], [0.0, 8.351, -2.748], [-6.264, 4.176, -1.374], [2.088, 4.176, -1.374], [2.088, 8.351, -1.374], [-2.088, 4.176, -1.374], [-2.088, 8.351, -1.374], [-2.088, 10.439, 0.0], [-6.264, 6.264, 0.0], [2.088, 6.264, 0.0], [-2.088, 2.088, 0.0], [-2.088, 6.264, 0.0], [-4.176, 2.088, 1.579], [-4.176, 6.264, 1.579], [-4.176, 10.439, 1.579], [0.0, 2.088, 1.579], [0.0, 6.264, 1.579], [-4.176, 4.176, 3.158], [-4.176, 8.351, 3.158], [0.0, 0.0, 3.158], [0.0, 4.176, 3.158], [0.0, 8.351, 3.158], [-6.264, 4.176, 4.531], [2.088, 4.176, 4.531], [2.088, 8.351, 4.531], [-2.088, 4.176, 4.531], [-2.088, 8.351, 4.531], [-2.009, 10.423, 6.01], [-6.364, 6.275, 5.838], [2.177, 6.257, 5.843], [-2.173, 2.068, 5.996], [-2.112, 6.279, 5.91], [0.121, 6.355, 7.375], [-4.323, 6.112, 7.384], [-0.03, 2.498, 7.47], [-4.165, 10.209, 7.499], [0.025, 10.285, 7.797], [-4.199, 8.053, 9.245], [-4.396, 4.267, 9.321], [0.888, 8.009, 9.405], [-0.332, 4.589, 9.553], [-4.731, 11.709, 9.528], [0.447, 1.528, 9.894], [-2.335, 6.172, 9.799], [-5.711, 6.372, 11.002], [-1.771, 2.688, 11.006], [-2.499, 9.43, 10.945], [-4.257, 1.878, 11.12], [1.286, 5.803, 11.41], [-6.836, 3.743, 11.775], [-3.323, 4.869, 11.917], [2.422, 8.274, 11.878], [-0.97, 7.151, 11.975], [-4.775, 8.811, 12.073], [0.407, 3.455, 12.368], [-5.697, 6.097, 13.706], [-3.186, 7.005, 13.571], [0.116, 1.007, 13.617], [-4.824, 3.435, 13.656], [0.406, 8.681, 13.69], [-2.25, 2.572, 13.779], [-2.174, 9.59, 13.747], [-4.501, 10.939, 13.978], [-1.182, 5.02, 14.121], [1.305, 5.964, 14.425], [-6.746, 3.854, 15.562], [-3.566, 4.966, 15.546], [-1.654, 0.365, 15.478], [-1.352, 7.444, 15.464], [-4.578, 8.203, 15.517], [0.499, 2.849, 15.567], [-4.295, 1.849, 16.138], [-2.585, 9.585, 16.713], [-1.964, 2.857, 16.688], [0.787, 7.463, 17.096], [-4.97, 10.88, 17.129], [-0.83, 5.309, 17.123], [1.77, 4.524, 17.253], [-8.107, 4.977, 17.642], [-3.128, 6.671, 17.62], [-5.698, 6.064, 17.992], [-1.136, 8.192, 18.815], [-2.276, 0.852, 18.806], [-4.286, 8.854, 18.817], [-0.158, 3.266, 18.808], [-3.304, 3.932, 18.808], [-6.343, 2.91, 18.825], [1.261, 6.054, 19.626], [-1.309, 5.476, 19.985], [-4.686, 11.303, 19.993], [-6.215, 7.603, 20.369], [-3.611, 6.812, 20.486], [-7.826, 5.408, 20.494], [-5.229, 4.636, 20.538], [-2.485, 9.261, 20.935], [-1.85, 2.523, 20.913], [-4.322, 1.913, 21.464], [0.13, 3.973, 22.085], [-4.93, 9.231, 22.114], [-3.052, 4.702, 22.138], [-7.005, 3.372, 22.147], [2.292, 8.216, 22.079], [-0.872, 7.175, 22.087]]}, "structure_relaxed_in_r2scan": {"lattice_angstrom": [[4.176, 8.351, 0.0], [-8.351, 4.176, 0.0], [2.664, -1.987, 40.408]], "species": ["Zr", "Si", "Si", "Si", "Zr", "Zr", "Si", "Si", "Si", "Zr", "Zr", "Zr", "Zr", "Zr", "As", "Zr", "Zr", "Zr", "As", "As", "As", "As", "Ga", "Zr", "Ga", "Ga", "Ga", "Ga", "Sb", "Sb", "Sb", "Sb", "Sb", "Ga", "Ga", "Ga", "Ga", "Ga", "As", "As", "As", "As", "As", "Ga", "Ga", "Ga", "Ga", "Ga", "Sb", "Sb", "Sb", "Sb", "Sb", "Ga", "Ga", "Ga", "Ga", "Ga", "As", "As", "As", "As", "As", "Ga", "Ga", "Ga", "Ga", "Ga", "Sb", "Sb", "Sb", "Sb", "Sb", "Ga", "Ga", "Ga", "Ga", "Ga", "As", "As", "As", "As", "As", "Ga", "Ga", "Ga", "Ga", "Ga", "Sb", "Sb", "Sb", "Sb", "Sb", "Ga", "Ga", "Ga", "Zr", "Ga", "Ga", "As", "As", "As", "As", "Zr", "As", "Zr", "Zr", "Zr", "Zr", "Zr", "Zr", "Zr", "Si", "Si", "Si", "Si", "Zr", "Zr", "Si", "Si", "Zr", "Zr", "Zr", "Zr", "Zr", "Zr", "Zr", "Zr", "Si", "Si", "Si", "Zr", "Zr", "Si", "Si", "Si", "Zr", "Zr", "Zr", "Zr", "Zr", "Zr", "Zr", "Zr", "Si", "Si", "Si", "Zr", "Zr", "Si", "Si", "Si", "Zr", "Zr", "Zr", "Zr", "Zr", "Zr", "Zr"], "cartesian_positions_angstrom": [[-0.055, 3.993, -17.4], [-2.603, 3.181, -16.834], [2.472, 4.864, -16.807], [-7.499, 5.425, -16.574], [-4.897, 4.553, -16.611], [3.471, 7.342, -16.541], [-2.274, 10.673, -16.439], [-3.925, 7.19, -16.355], [1.114, 8.89, -16.333], [-1.413, 8.056, -16.378], [-2.286, 5.418, -14.907], [-1.161, 1.756, -14.808], [-6.133, 6.965, -14.796], [0.931, 6.599, -14.786], [-0.046, 4.144, -14.69], [-3.715, 9.242, -14.536], [-0.285, 10.374, -14.518], [-6.947, 3.991, -14.2], [-4.501, 4.737, -13.852], [3.139, 7.524, -13.699], [-1.369, 7.789, -13.611], [-5.394, 8.248, -12.558], [-2.294, 2.7, -12.338], [0.25, 4.0, -12.112], [-2.148, 5.739, -11.959], [-2.241, 10.965, -11.908], [-6.472, 5.516, -11.869], [2.123, 6.272, -11.742], [-4.198, 2.178, -10.467], [-4.246, 6.218, -10.383], [-0.222, 2.016, -10.156], [-0.093, 6.256, -10.188], [-4.152, 10.481, -10.143], [0.009, 8.505, -8.736], [-4.149, 4.18, -8.72], [-4.175, 8.29, -8.717], [0.038, 4.137, -8.6], [-4.188, 12.479, -8.507], [-6.218, 4.19, -7.271], [2.126, 4.156, -7.274], [2.04, 8.369, -7.256], [-2.09, 4.177, -7.287], [-2.08, 8.354, -7.335], [-2.087, 10.435, -5.918], [-6.258, 6.262, -5.891], [2.081, 6.25, -5.905], [-2.094, 2.112, -5.894], [-2.08, 6.27, -5.92], [-4.176, 2.088, -4.326], [-4.176, 6.264, -4.326], [-4.176, 10.439, -4.326], [0.0, 2.088, -4.326], [0.0, 6.264, -4.326], [-4.176, 4.176, -2.748], [-4.176, 8.351, -2.748], [0.0, 0.0, -2.748], [0.0, 4.176, -2.748], [0.0, 8.351, -2.748], [-6.264, 4.176, -1.374], [2.088, 4.176, -1.374], [2.088, 8.351, -1.374], [-2.088, 4.176, -1.374], [-2.088, 8.351, -1.374], [-2.088, 10.439, 0.0], [-6.264, 6.264, 0.0], [2.088, 6.264, 0.0], [-2.088, 2.088, 0.0], [-2.088, 6.264, 0.0], [-4.176, 2.088, 1.579], [-4.176, 6.264, 1.579], [-4.176, 10.439, 1.579], [0.0, 2.088, 1.579], [0.0, 6.264, 1.579], [-4.176, 4.176, 3.158], [-4.176, 8.351, 3.158], [0.0, 0.0, 3.158], [0.0, 4.176, 3.158], [0.0, 8.351, 3.158], [-6.264, 4.176, 4.531], [2.088, 4.176, 4.531], [2.088, 8.351, 4.531], [-2.088, 4.176, 4.531], [-2.088, 8.351, 4.531], [-2.019, 10.419, 6.007], [-6.365, 6.27, 5.847], [2.181, 6.254, 5.85], [-2.177, 2.072, 6.011], [-2.105, 6.284, 5.914], [0.12, 6.377, 7.377], [-4.311, 6.09, 7.37], [-0.031, 2.484, 7.498], [-4.162, 10.209, 7.507], [0.006, 10.226, 7.785], [-4.222, 8.026, 9.205], [-4.325, 4.23, 9.293], [0.891, 7.994, 9.414], [-0.317, 4.616, 9.57], [-4.744, 11.752, 9.503], [0.43, 1.547, 9.918], [-2.307, 6.213, 9.808], [-5.751, 6.338, 10.987], [-1.754, 2.662, 10.993], [-2.483, 9.44, 10.932], [-4.233, 1.875, 11.094], [1.321, 5.795, 11.43], [-6.857, 3.722, 11.823], [-3.308, 4.861, 11.891], [2.415, 8.272, 11.893], [-0.944, 7.158, 11.965], [-4.738, 8.774, 12.065], [0.425, 3.46, 12.344], [-5.684, 6.058, 13.674], [-3.178, 6.971, 13.569], [0.119, 1.016, 13.62], [-4.81, 3.422, 13.669], [0.404, 8.714, 13.685], [-2.222, 2.585, 13.766], [-2.185, 9.565, 13.736], [-4.51, 10.966, 13.942], [-1.215, 5.094, 14.044], [1.314, 5.961, 14.41], [-6.757, 3.85, 15.537], [-3.563, 4.961, 15.542], [-1.675, 0.364, 15.458], [-1.328, 7.458, 15.454], [-4.589, 8.233, 15.479], [0.491, 2.89, 15.538], [-4.297, 1.848, 16.125], [-2.586, 9.585, 16.708], [-1.958, 2.842, 16.708], [0.796, 7.444, 17.118], [-4.962, 10.896, 17.123], [-0.844, 5.314, 17.111], [1.761, 4.561, 17.196], [-8.109, 4.999, 17.616], [-3.136, 6.694, 17.595], [-5.704, 6.084, 17.964], [-1.139, 8.195, 18.812], [-2.271, 0.858, 18.802], [-4.313, 8.847, 18.803], [-0.13, 3.283, 18.8], [-3.301, 3.944, 18.803], [-6.346, 2.92, 18.809], [1.266, 6.05, 19.617], [-1.3, 5.468, 19.996], [-4.681, 11.288, 20.008], [-6.205, 7.588, 20.394], [-3.602, 6.82, 20.482], [-7.838, 5.409, 20.494], [-5.24, 4.67, 20.507], [-2.494, 9.283, 20.914], [-1.851, 2.542, 20.896], [-4.325, 1.922, 21.464], [0.15, 3.973, 22.093], [-4.926, 9.209, 22.128], [-3.074, 4.708, 22.14], [-6.991, 3.392, 22.156], [2.283, 8.223, 22.076], [-0.878, 7.183, 22.084]]}}, {"contact_face": "(10-11)", "contact_strains_percent": [4.4, -6.0], "area_angstrom2": 69.7, "formula": "As20Ga32Sb16Si15Zr31", "electron_barrier_eV": 0.1, "hole_barrier_eV": 0.32, "interface_energy_J_per_m2": 0.18, "rough_electron_barriers_at_the_semiconductors_upper_and_lower_faces_from_the_field_in_its_middle_eV": [0.0, 0.2], "depth_of_the_deepest_atom_whose_bonding_differs_from_the_bulks_angstrom": 4.3, "k_mesh": [4, 4, 1], "largest_force_eV_per_angstrom": 0.056, "relaxation_settled": true, "thickest_mixed_layer_angstrom": 1.9, "contact_atoms": 46, "contact_atoms_over_3.6_angstrom_from_the_semiconductors": 22, "structure_from_the_learned_potential": {"lattice_angstrom": [[0.0, 8.351, 0.0], [-8.351, -4.176, 0.0], [-3.039, -5.613, 37.144]], "species": ["Zr", "Si", "Zr", "Zr", "Si", "Zr", "Si", "Zr", "Si", "Zr", "Zr", "Zr", "Ga", "As", "As", "Zr", "As", "As", "Ga", "Zr", "Ga", "Ga", "Sb", "Sb", "Sb", "Sb", "Ga", "Ga", "Ga", "Ga", "As", "As", "As", "As", "Ga", "Ga", "Ga", "Ga", "Sb", "Sb", "Sb", "Sb", "Ga", "Ga", "Ga", "Ga", "As", "As", "As", "As", "Ga", "Ga", "Ga", "Ga", "Sb", "Sb", "Sb", "Sb", "Ga", "Ga", "Ga", "Ga", "As", "As", "As", "As", "Ga", "Ga", "Ga", "Ga", "Sb", "Sb", "Sb", "Sb", "Ga", "Ga", "Ga", "Ga", "As", "Zr", "As", "Zr", "As", "As", "Zr", "Zr", "Zr", "Si", "Zr", "Si", "Zr", "Si", "Zr", "Zr", "Si", "Zr", "Si", "Zr", "Zr", "Si", "Zr", "Zr", "Si", "Zr", "Zr", "Si", "Zr", "Si", "Zr", "Zr", "Si", "Zr", "Si", "Zr"], "cartesian_positions_angstrom": [[-2.875, -0.66, -17.446], [-0.688, 5.956, -17.251], [-4.156, 2.584, -17.019], [-8.156, -3.945, -16.649], [-3.309, 5.285, -16.289], [-6.894, 1.386, -15.728], [-7.016, -1.714, -15.648], [-1.381, 3.534, -15.57], [-2.229, 0.95, -15.389], [-4.629, -0.566, -14.973], [-1.667, 6.626, -14.497], [-5.244, 4.647, -14.442], [-4.286, 2.14, -14.376], [-7.474, 3.272, -13.878], [-7.757, -0.183, -13.664], [-0.288, 1.401, -13.392], [-2.734, 4.342, -13.132], [-2.862, 0.198, -12.869], [-5.88, -1.741, -12.45], [-5.958, 1.344, -12.418], [-2.128, 6.273, -11.553], [-2.291, 2.453, -11.487], [-8.148, -2.132, -10.459], [-8.116, 2.03, -10.396], [-4.352, -1.997, -10.187], [-4.421, 2.173, -10.068], [-8.296, 4.13, -8.772], [-8.316, -0.0, -8.759], [-4.16, 0.04, -8.578], [-4.245, 4.28, -8.572], [-6.28, -0.004, -7.266], [-6.311, 4.2, -7.234], [-2.026, -0.006, -7.32], [-2.065, 4.17, -7.34], [-6.278, -2.069, -5.884], [-6.277, 2.087, -5.899], [-2.07, 6.254, -5.932], [-2.076, 2.086, -5.933], [-4.176, 6.264, -4.326], [-4.176, 2.088, -4.326], [0.0, 6.264, -4.326], [-8.351, -2.088, -4.326], [-4.176, 0.0, -2.748], [-4.176, 4.176, -2.748], [0.0, 0.0, -2.748], [-8.351, 0.0, -2.748], [-6.264, 0.0, -1.374], [-6.264, 4.176, -1.374], [-2.088, 0.0, -1.374], [-2.088, 4.176, -1.374], [-6.264, -2.088, 0.0], [-6.264, 2.088, 0.0], [-2.088, 6.264, 0.0], [-2.088, 2.088, 0.0], [-4.176, 6.264, 1.579], [-4.176, 2.088, 1.579], [0.0, 6.264, 1.579], [-8.351, -2.088, 1.579], [-4.176, 0.0, 3.158], [-4.176, 4.176, 3.158], [0.0, 0.0, 3.158], [-8.351, 0.0, 3.158], [-6.264, 0.0, 4.531], [-6.264, 4.176, 4.531], [-2.088, 0.0, 4.531], [-2.088, 4.176, 4.531], [-6.269, -2.109, 5.922], [-6.336, 2.096, 5.886], [-2.14, 6.297, 5.9], [-2.078, 2.074, 5.93], [-4.232, 2.115, 7.443], [-4.174, -2.061, 7.541], [-8.332, -2.481, 7.544], [-0.054, 6.451, 7.556], [-0.189, 4.081, 8.631], [-4.202, 0.101, 9.075], [-3.928, 4.129, 9.096], [-7.761, 3.284, 10.065], [-6.5, 0.252, 10.07], [-7.702, -2.214, 10.534], [-1.913, 2.991, 10.532], [-1.961, 0.204, 10.749], [-5.577, 4.509, 10.952], [-2.685, 6.094, 11.313], [-0.37, 5.117, 11.732], [-4.872, -1.031, 11.771], [-5.928, 2.061, 12.234], [-8.299, 3.687, 12.562], [-3.441, 3.946, 12.754], [-3.508, 1.055, 12.929], [-0.905, 2.045, 13.081], [-7.106, -0.537, 13.41], [-6.319, 5.149, 13.833], [-2.276, 7.164, 13.938], [-1.477, 4.498, 14.53], [-7.601, 1.987, 14.594], [-5.073, 2.948, 14.896], [-5.108, 0.042, 15.015], [-2.542, 1.999, 15.37], [-0.34, 0.334, 15.367], [-7.948, -1.187, 16.09], [-3.896, 5.143, 16.087], [-3.148, -0.549, 16.716], [-0.942, 6.17, 16.795], [-6.732, 3.966, 17.12], [-6.76, 1.054, 17.16], [-4.226, 2.003, 17.532], [-2.037, 3.668, 17.64], [-1.302, 0.97, 18.2], [-5.501, -1.111, 18.255], [-4.76, 4.518, 18.919], [-2.631, 6.196, 19.065], [-8.423, 2.987, 19.33], [-8.424, 0.093, 19.333]]}, "structure_relaxed_in_r2scan": {"lattice_angstrom": [[0.0, 8.351, 0.0], [-8.351, -4.176, 0.0], [-3.052, -5.635, 37.114]], "species": ["Zr", "Si", "Zr", "Zr", "Si", "Zr", "Si", "Zr", "Si", "Zr", "Zr", "Zr", "Ga", "As", "As", "Zr", "As", "As", "Ga", "Zr", "Ga", "Ga", "Sb", "Sb", "Sb", "Sb", "Ga", "Ga", "Ga", "Ga", "As", "As", "As", "As", "Ga", "Ga", "Ga", "Ga", "Sb", "Sb", "Sb", "Sb", "Ga", "Ga", "Ga", "Ga", "As", "As", "As", "As", "Ga", "Ga", "Ga", "Ga", "Sb", "Sb", "Sb", "Sb", "Ga", "Ga", "Ga", "Ga", "As", "As", "As", "As", "Ga", "Ga", "Ga", "Ga", "Sb", "Sb", "Sb", "Sb", "Ga", "Ga", "Ga", "Ga", "As", "Zr", "As", "Zr", "As", "As", "Zr", "Zr", "Zr", "Si", "Zr", "Si", "Zr", "Si", "Zr", "Zr", "Si", "Zr", "Si", "Zr", "Zr", "Si", "Zr", "Zr", "Si", "Zr", "Zr", "Si", "Zr", "Si", "Zr", "Zr", "Si", "Zr", "Si", "Zr"], "cartesian_positions_angstrom": [[-2.874, -0.669, -17.44], [-0.717, 5.955, -17.228], [-4.181, 2.596, -17.0], [-8.142, -3.941, -16.654], [-3.322, 5.273, -16.289], [-6.935, 1.324, -15.706], [-7.045, -1.683, -15.642], [-1.39, 3.522, -15.592], [-2.25, 0.954, -15.379], [-4.61, -0.556, -14.988], [-1.681, 6.632, -14.502], [-5.278, 4.653, -14.45], [-4.274, 2.169, -14.338], [-7.494, 3.237, -13.913], [-7.78, -0.196, -13.647], [-0.27, 1.374, -13.373], [-2.712, 4.343, -13.156], [-2.875, 0.197, -12.889], [-5.849, -1.732, -12.511], [-5.921, 1.293, -12.401], [-2.096, 6.259, -11.568], [-2.276, 2.474, -11.49], [-8.136, -2.144, -10.433], [-8.111, 2.017, -10.398], [-4.34, -1.988, -10.22], [-4.402, 2.18, -10.06], [-8.302, 4.117, -8.772], [-8.321, -0.02, -8.76], [-4.153, 0.037, -8.581], [-4.24, 4.295, -8.576], [-6.281, -0.005, -7.268], [-6.31, 4.205, -7.237], [-2.025, -0.011, -7.313], [-2.066, 4.175, -7.334], [-6.277, -2.068, -5.885], [-6.276, 2.087, -5.904], [-2.07, 6.256, -5.928], [-2.076, 2.087, -5.933], [-4.176, 6.264, -4.326], [-4.176, 2.088, -4.326], [0.0, 6.264, -4.326], [-8.351, -2.088, -4.326], [-4.176, 0.0, -2.748], [-4.176, 4.176, -2.748], [0.0, 0.0, -2.748], [-8.351, 0.0, -2.748], [-6.264, 0.0, -1.374], [-6.264, 4.176, -1.374], [-2.088, 0.0, -1.374], [-2.088, 4.176, -1.374], [-6.264, -2.088, 0.0], [-6.264, 2.088, 0.0], [-2.088, 6.264, 0.0], [-2.088, 2.088, 0.0], [-4.176, 6.264, 1.579], [-4.176, 2.088, 1.579], [0.0, 6.264, 1.579], [-8.351, -2.088, 1.579], [-4.176, 0.0, 3.158], [-4.176, 4.176, 3.158], [0.0, 0.0, 3.158], [-8.351, 0.0, 3.158], [-6.264, 0.0, 4.531], [-6.264, 4.176, 4.531], [-2.088, 0.0, 4.531], [-2.088, 4.176, 4.531], [-6.288, -2.112, 5.921], [-6.335, 2.102, 5.905], [-2.138, 6.291, 5.902], [-2.08, 2.084, 5.936], [-4.23, 2.14, 7.461], [-4.183, -2.07, 7.532], [-8.336, -2.487, 7.533], [-0.061, 6.502, 7.574], [-0.19, 4.103, 8.611], [-4.184, 0.1, 9.074], [-3.894, 4.154, 9.16], [-7.732, 3.289, 10.118], [-6.472, 0.286, 10.105], [-7.688, -2.139, 10.528], [-1.907, 2.961, 10.523], [-1.91, 0.19, 10.749], [-5.627, 4.527, 10.972], [-2.689, 6.095, 11.285], [-0.387, 5.092, 11.751], [-4.848, -1.016, 11.809], [-5.934, 2.054, 12.213], [-8.319, 3.659, 12.599], [-3.452, 3.939, 12.724], [-3.512, 1.065, 12.936], [-0.921, 2.006, 13.052], [-7.107, -0.59, 13.383], [-6.313, 5.121, 13.822], [-2.292, 7.137, 13.92], [-1.457, 4.48, 14.484], [-7.594, 1.953, 14.579], [-5.052, 2.935, 14.863], [-5.112, 0.033, 14.983], [-2.525, 1.998, 15.354], [-0.344, 0.302, 15.333], [-7.95, -1.229, 16.076], [-3.902, 5.152, 16.051], [-3.159, -0.561, 16.695], [-0.956, 6.135, 16.768], [-6.742, 3.939, 17.114], [-6.772, 1.033, 17.144], [-4.232, 1.983, 17.508], [-2.037, 3.637, 17.638], [-1.316, 0.962, 18.164], [-5.513, -1.148, 18.231], [-4.786, 4.51, 18.949], [-2.663, 6.192, 19.014], [-8.452, 2.979, 19.336], [-8.445, 0.122, 19.322]]}}], "notes_on_the_results": {"notes": ["in cells 1 and 2 the two interfaces together are rich in the semiconductor's anions, as the search could choose among a face's endings and add atoms; a real contact with fewer to draw on could have another barrier", "at electron barriers under 0.19 eV the Fermi level is inside r²SCAN's own conduction band, whose electrons may hold the barrier up", "in all of its cells the two crystals have mixed, so the interface isn't abrupt: the barrier there is that of the mixed layer found, and not of the contact's own crystal and face, and the interface energy includes the heat of that reaction, as far as this thin cell and short search let it go", "the search could add or remove atoms at the chemical potentials given, as if from a reservoir, and the interface energy includes what that gained; had the two crystals been their only source, with pure elements left over or the alloy's proportions shifted, the same cells would give 0.77 J/m², or less if those elements reacted in turn", "along (001) this ordered alloy is a stack of pure planes, and the search tried only three of each face's four endings, so which parent compound's layer meets the contact, and a surplus of up to a plane, may come from that limit or from only a slight preference"]}, "run_times": ["structure search with the learned potential PET-MAD, 3 runs (114 to 159 atoms): 490 to 992 s each on 16 vCPUs (AMD EPYC).", "r²SCAN relaxation in our DFT code, 2 runs (114 to 159 atoms): 171 to 213 s each on 16 vCPUs (AMD EPYC, Intel Xeon).", "r²SCAN single point in our DFT code (159 atoms): 715 s on 60 vCPUs (Intel Xeon).", "r²SCAN single point in our DFT code (114 atoms): 153 s on 16 vCPUs (AMD EPYC)."]}